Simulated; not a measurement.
{"formula": "Ti3Zn", "space_group": "Pm-3n", "property": "plasma frequency and Fermi velocity", "method": {"name": "r²SCAN", "program": "The DFT code and BoltzTraP2 26.3.1", "known_error": "In our tests on 28 metals, its plasma frequencies missed the measured ones by 13% in the median and were mostly too high, most of all in the magnets Fe and FeSn, at 1.7 and 2.6 times the measured."}, "notes": ["BoltzTraP2 interpolated the bands from 1355 irreducible k-points. The sums over the Fermi surface are at 300 K, without spin–orbit coupling. The plasma frequency is Drude's, unscreened. All electrons are taken to have one mean free path λ, which isn't calculated. Correlations that make electrons heavier are left out.", "These are the figures of the magnetic order that is given, and can change much with that order."], "caution": "Some of these results are doubtful; see the notes after them.", "values": {"plasma_frequency_eV": 2.44, "rms_fermi_velocity_1e5_m_per_s": 1.91, "resistivity_times_mean_free_path_1e-16_ohm_m2": 17.6}, "structure": {"cell": {"a": 5.036}, "sites": [["Ti", "6c", 0.25, 0, 0.5], ["Zn", "2a", 0, 0, 0]], "relaxed_in": "r²SCAN", "starting_structure": "a calculated one from the Open Quantum Materials Database"}, "ground_state": {"method": "r²SCAN", "program": "dft", "energy_above_hull_meV_per_atom": 10, "magnetic_order": "antiferromagnetic", "kind_of_order_is_decided_in_this_method": false}, "notes_on_the_results": {"notes": ["Those differ slightly, which adds to the error of any difference between the runs, and can by itself fail a check.", "On their own k-mesh, these sums have 1.00 states per eV and atom at the Fermi level.", "The remaining notes are on the crystal's structure and ground state.", "The magnetic order is undecided, since the lowest states are too close to rank with confidence. DFT often gives a metal weak moments that the real one lacks, so this one's may not be real."]}, "run_times": {"this_property": ["r²SCAN single point with band energies, 6 runs (16 atoms, 432 k-points, spin-polarised): from 37 s (bands at 42 k-points) to 1.8 min (bands at 525 k-points) on 16 vCPUs (AMD EPYC), summing to 6.7 min.", "BoltzTraP2, band interpolation and Boltzmann transport, 5 runs (16 atoms): from 4 s (32 bands, 42 irreducible k-points) to 28 s (36 bands, 1,355 irreducible k-points) on 4 vCPUs, summing to 53 s.", "r²SCAN single point with band energies, 5 runs (16 atoms, 432 k-points, spin-polarised): from 67 s (bands at 451 k-points) to 75 s (bands at 452 k-points) on 16 vCPUs (AMD EPYC), summing to 6.0 min.", "Together these used 3.5 vCPU-hours."]}}